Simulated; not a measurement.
{"formula": "LiAlB2O5", "space_group": "C2/c", "property": "electric field gradients and quadrupole couplings", "method": {"name": "r²SCAN", "program": "dft", "known_error": "In our tests on 74 crystals, 83 quadrupole couplings of various elements lay typically 10% from the measured ones, and within 25% four times in five, though small ones can be far off."}, "notes": ["The gradients are for atoms at rest. Vzz is the tensor's principal value of largest size. A coupling is the size of eQVzz/h, for the isotope's tabulated quadrupole moment Q (Stone, IAEA, INDC(NDS)-0833, 2021). A site's number counts its element's sites in the structure's order.", "The remaining notes are on the crystal's structure and ground state.", "The gap in r²SCAN is typically 20 to 30% too narrow, by our tests."], "caution": "Some of these results are doubtful; see the notes after them.", "values": {"sites": {"Li1": {"Vzz_1e21_V_per_m2": -0.09, "asymmetry": 0.41, "isotope": "7Li", "quadrupole_coupling_size_MHz": 0.087, "highest_NQR_line_MHz": 0.045}, "Li2": {"Vzz_1e21_V_per_m2": -0.064, "asymmetry": 0.74, "isotope": "7Li", "quadrupole_coupling_size_MHz": 0.062, "highest_NQR_line_MHz": 0.034}, "Al": {"Vzz_1e21_V_per_m2": -1.32, "asymmetry": 0.94, "Vzz_axis": "at 40° to its shortest bond (to O)", "isotope": "27Al", "quadrupole_coupling_size_MHz": 4.66, "highest_NQR_line_MHz": 1.24}, "B1": {"Vzz_1e21_V_per_m2": 2.54, "asymmetry": 0.36, "isotope": "11B", "quadrupole_coupling_size_MHz": 2.49, "highest_NQR_line_MHz": 1.27}, "B2": {"Vzz_1e21_V_per_m2": 2.57, "asymmetry": 0.42, "isotope": "11B", "quadrupole_coupling_size_MHz": 2.53, "highest_NQR_line_MHz": 1.3}, "O1": {"Vzz_1e21_V_per_m2": 6.69, "asymmetry": 0.5, "isotope": "17O", "quadrupole_coupling_size_MHz": 4.14, "highest_NQR_line_MHz": 1.19}, "O2": {"Vzz_1e21_V_per_m2": 6.31, "asymmetry": 0.62, "isotope": "17O", "quadrupole_coupling_size_MHz": 3.91, "highest_NQR_line_MHz": 1.1}, "O3": {"Vzz_1e21_V_per_m2": 7.95, "asymmetry": 0.27, "isotope": "17O", "quadrupole_coupling_size_MHz": 4.92, "highest_NQR_line_MHz": 1.46}, "O4": {"Vzz_1e21_V_per_m2": 6.08, "asymmetry": 0.71, "isotope": "17O", "quadrupole_coupling_size_MHz": 3.76, "highest_NQR_line_MHz": 1.04}, "O5": {"Vzz_1e21_V_per_m2": 6.89, "asymmetry": 0.54, "isotope": "17O", "quadrupole_coupling_size_MHz": 4.27, "highest_NQR_line_MHz": 1.22}}}, "structure": {"cell": {"a": 9.903, "b": 10.067, "c": 9.334, "beta": 120.03}, "sites": [["Li", "4e", 0, 0.1201, 0.25], ["Li", "4e", 0, 0.6634, 0.25], ["Al", "8f", 0.1956, 0.3472, 0.1515], ["B", "8f", 0.0671, 0.1695, 0.5274], ["B", "8f", 0.2316, 0.4923, 0.9056], ["O", "8f", 0.0576, 0.2219, 0.1085], ["O", "8f", 0.1194, 0.2051, 0.686], ["O", "8f", 0.1409, 0.0707, 0.4827], ["O", "8f", 0.1569, 0.4832, 0.242], ["O", "8f", 0.1863, 0.3905, 0.9669]], "relaxed_in": "r²SCAN", "starting_structure": "a calculated one from the Materials Project"}, "ground_state": {"method": "r²SCAN", "program": "dft", "energy_above_hull_meV_per_atom": 18, "magnetic_order": "none"}, "notes_on_the_results": {"notes": ["By Löwdin's projections, Al's p orbital along the axis of Vzz holds 0.36 electrons, and the two across it 0.37 each on average. These counts move charge from anions to cations, so they compare only between sites with like neighbours, and to about 0.03 electron. In our tests an imbalance of under 0.2 electron followed the gradient poorly.", "Where the asymmetry is near 1, Vzz's sign and axis say little."]}, "run_times": {"this_property": ["r²SCAN single point with electric field gradients (36 atoms, 100 k-points): 10 s on 16 vCPUs (AMD EPYC).", "r²SCAN single point (36 atoms, 100 k-points): 14 s on 16 vCPUs (AMD EPYC).", "Together these used 6.4 vCPU-minutes."]}}